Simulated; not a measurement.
{"formula": "MgPt4In3", "space_group": "I4/mmm", "property": "optical response and colour of a metal", "method": {"name": "r²SCAN", "program": "dft", "known_error": "In our tests on 21 metals, its reflectance near 633 nm missed the measured one by 4 percentage points in the median, but by 19 to 28 in copper, TiN and AuAl₂, and in an earlier test by 38 in VN."}, "notes": ["The spectrum is that of independent particles, without local fields or spin–orbit coupling. The free electrons' damping isn't calculated, but taken as 0.1 eV. The transitions between bands are smeared by 0.1 eV, and their lifetimes, which would smooth peaks and dips, are left out.", "The lowest plasmon is taken as the first energy at which ε₁ rises through zero with an ε₂ under 2, or under 5 if that zero is sharp. The strongest peak of energy loss can lie far higher. Over 8 eV ε₁ often grazes zero, so the plasmon can be many eV wide, and another zero could have counted. Its energy hasn't been tested against measurement."], "structure": {"cell": {"a": 4.832, "c": 11.798}, "sites": [["Mg", "2a", 0, 0, 0], ["Pt", "8g", 0, 0.5, 0.1246], ["In", "2b", 0, 0, 0.5], ["In", "4e", 0, 0, 0.2463]], "relaxed_in": "r²SCAN", "starting_structure": "a calculated one from the Alexandria database"}, "values": {"unscreened_plasma_energy_of_free_electrons_eV": 7.43, "least_unscreened_plasma_energy_over_polarisations_eV": 5.44, "polarisation_of_plasmon_and_onset": "across c", "lowest_plasmon_eV": 14.72, "interband_onset_eV": null, "reflectance_percent": {"450 nm": 47, "550 nm": 60, "633 nm": 63, "650 nm": 64}, "permittivity_at_633_nm": {"ε1": -10, "ε2": 11}, "interband_ε2": {"0.5 eV": 28, "0.75 eV": 17, "1 eV": 18, "1.25 eV": 17, "1.5 eV": 13, "2 eV": 9.6, "3 eV": 10, "5 eV": 7.4}, "plasmonic_quality_−ε1/ε2_at_633_nm": 0.93, "colour_CIELAB": {"L*": 82, "a*": -1, "b*": 12, "C*": 12}, "sunlight_absorbed_by_an_opaque_piece_percent": 31, "daylight_through_a_10_nm_film_percent": 37, "width_of_hyperbolic_range_eV": 0.0, "absorption_of_a_small_sphere_in_water_um2_per_um3": {"400 to 700 nm": 23, "700 to 1350 nm": 5.4}, "mean_interband_ε2_from_800_to_2500_nm": 17}, "ground_state": {"method": "r²SCAN", "program": "dft", "energy_above_hull_meV_per_atom": 90, "magnetic_order": "none"}, "notes_on_the_results": {"notes": ["A reflectance is a flat surface's at normal incidence, and the colour is that of its mirror reflection in daylight. They and ε are means over polarisations. The film is free-standing, and the sunlight is AM1.5G. The sphere is far smaller than the wavelength, and a value for a range is a mean over photon energy.", "The crystal is so anisotropic that the film is calculated from the whole tensor of ε, and not from its mean. The film's value is the daylight that passes through flat grains which are much wider than the wavelength, averaged over all their orientations, for unpolarised light that falls face on. A single crystal 10 nm thick would pass 33 to 41%, depending on its orientation. A film whose grains are far smaller than its thickness would pass 38%, by Bruggeman's effective medium. We haven't tested either model of the grains against a measured film, and grains of a size between them can give a value outside both.", "The free electrons' plasma energy is 7.43 eV (8.2 across c and 5.4 along c). The plasmon is given for light polarised across c, where the crystal conducts best. That polarisation's ε₁ first rises through zero at 4.28 eV, but with an ε₂ of 6.1 that is too damped to count as a plasmon. The lowest zero that is sharp, or has little loss, is the plasmon at 14.72 eV.", "Up to 8 eV, the mean ε₂ of the transitions between bands has a local peak of 10 at 3.1 eV. For light polarised across c, the ε₂ of the transitions between bands is already over 1 at 0.3 eV, the lowest energy that is looked at, so no onset is given. A clear window, in which it stays under 1 just above the plasmon, is looked for only where the plasmon lies under 5 eV.", "At 633 nm, by axis, ε is −16 + 12i across c and 2.0 + 9.0i along c. Depending on the polarisation, it reflects 77% across c and 37% along c, a contrast of 40 points.", "The absorption of a small sphere of it in water has no strong, clear peak between 0.5 and 5 eV, but rises to 51 μm² per μm³ by 5 eV. The sphere's plasmon needs ε₁ near −3.5 and a small ε₂.", "From 1.77 eV to 4.28 eV, ε₁ is negative for one polarisation and positive for another, and that is the widest of several such stretches. But to count as hyperbolic it has to be larger in size than ε₂ in both, and no such range is 0.05 eV wide. Within that stretch it comes nearest at 2.44 eV, where ε is −7.6 + 6.4i across c and 7.5 + 9.7i along c."]}, "run_times": {"this_property": ["r²SCAN single point with independent-particle optics (8 atoms, 512 k-points, 125 bands, k·p interpolation between the k-points): 2.8 min on 4 vCPUs (Intel Xeon)."]}}